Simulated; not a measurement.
{"formula": "PdH", "space_group": "Fm-3m", "property": "relaxed structure and ground state", "method": {"name": "PBE0", "program": "dft", "in_general": "The crystal is relaxed with density functional theory in a plane-wave PAW code, using PBE0, a hybrid functional with a quarter of exact exchange, with spin. DFT starts from a learned potential's guess (PET-MAD or PET-OMat) where that lies near the starting structure, and from the starting structure too where the guess goes far. A few collinear magnetic orders are tried wherever a moment survives, and the relaxation keeps the starting symmetry unless such an order lowers it. All this is at 0 K, for perfectly ordered crystals, without zero-point energy, spin–orbit coupling, a Hubbard U or long-range dispersion forces. Here r²SCAN relaxes each crystal first and searches its magnetic orders. PBE0 then relaxes it again on a coarser k-mesh, and its energy is corrected to the usual mesh by the change that r²SCAN shows between the two. In HSE06, where we tested it, that leaves an error of about 2 meV per atom in an insulator, and up to 20 in a metal. Where both functionals give a crystal no moments and a gap of over 0.15 eV, and r²SCAN shows that the coarser mesh displaces its structure, that is corrected in the same way."}, "notes": ["PBE0 began from r²SCAN's result, and ran on a coarser k-mesh. Its energy is corrected to the usual mesh by the change that r²SCAN shows between the two, which in a metal leaves it uncertain by 5 to 20 meV per atom."], "structure": {"cell": {"a": 4.093}, "sites": [["Pd", "4a", 0, 0, 0], ["H", "4b", 0.5, 0.5, 0.5]], "relaxed_in": "PBE0", "starting_structure": "a measured one from the Crystallography Open Database", "before_relaxation": {"space_group": "Fm-3m", "cell": {"a": 4.085}, "sites": [["Pd", "4a", 0, 0, 0], ["H", "4b", 0.5, 0.5, 0.5]]}}, "values": {"volume_Å3_per_atom": 8.57, "density_g_per_cm3": 10.41, "formation_energy_eV_per_atom": -0.142, "band_gap_eV": 0.0, "magnetic_order": "none"}, "measured": ["Measured at an unlisted temperature: a = 4.085 Å (Schirber and Morosin, Physical Review B 12, 117, 1975; COD 1539199). The relaxed volume is 0.6% larger."], "notes_on_the_results": {"notes": ["Relaxed PdH: space group Fm-3m, 2 atoms in the primitive cell, 8.57 Å³ per atom, 10.41 g/cm³", "Neighbours: Pd has 6 H at 2.05 Å and 12 Pd at 2.89 Å [PdH₆ octahedron]. H has 6 Pd at 2.05 Å.", "Formation energy: −0.142 eV per atom, from fcc Pd (space group Fm-3m, ferromagnetic in the lowest state that our search found in PBE0, unlike the real metal) and H₂ molecules.", "Magnetism: no moments. No lower state with moments came from a search in r²SCAN, or from a start with high spins in PBE0.", "r²SCAN had relaxed the crystal to 8.62 Å³ per atom.", "Band gap (PBE0): none, so it is a metal."]}, "run_times": {"this_calculation": ["r²SCAN single point, 6 runs (2 atoms): from 3 s (15×15×15 k-mesh, spin-polarised, light settings) to 12 s (23×23×23 k-mesh) on 4 vCPUs, summing to 37 s.", "r²SCAN relaxation, 3 runs (2 atoms): from 5 s (23×23×23 k-mesh, 4 steps) to 14 s (17×17×17 k-mesh, spin-polarised, 5 steps) on 4 vCPUs, summing to 28 s.", "PBE0 single point, 4 runs (2 atoms, 14×14×14 k-mesh): from 16 s to 37 s (spin-polarised) on 16 vCPUs (AMD EPYC), summing to 1.8 min.", "PBEsol+U single point (2 atoms, 5×5×5 k-mesh, spin-polarised): 6 s on 4 vCPUs (Intel Xeon).", "PBE0 relaxation (2 atoms, 14×14×14 k-mesh, 4 steps): 83 s on 16 vCPUs (Intel Xeon).", "Together these used 56 vCPU-minutes."]}}